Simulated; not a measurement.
{"what": "The passage of one In atom through monolayer 1H-MoSe₂ with a vacancy of one Mo and three of its Se neighbours (cut from the upper face).", "series": ["Metals through monolayer 1H-MoSe₂ with a vacancy of one Mo and three of its Se neighbours (cut from the upper face) (the metal changes)", "In through openings in monolayer 1H-MoSe₂ (the opening changes)"], "method": "Plane-wave PAW DFT in our DFT code, with a smooth cutoff about 450 eV, Gaussian smearing of 0.01 eV, a dipole correction and a search for lower electronic states at each minimum and top. Structures, and every value that names no other method, are from r²SCAN+rVV10 on Γ alone, at its own lattice constant. The values of HSE06+rVV10, rev-vdW-DF2, RPBE are single points at those structures, and not their own minima or saddles. HSE06's rVV10 has our DFT code's own fitted damping. RPBE has no dispersion. Each value under energies includes the change that r²SCAN+rVV10 gave on a Γ-centred 3×3 k-mesh. The periodic cell is neutral, with one guest, and the sheet free-standing, with no substrate, metal film or field. Energies are static, with no zero-point or thermal terms, and with collinear spin and no spin–orbit coupling.", "search": "The learned potential PET-MAD-S 1.6 proposed the structures: it dropped the atom on up to ten spots of each face (or of one, where they're alike) and put it at 16 random places in the sheet, all within 2.5 Å of the defect's middle, and relaxed 8 ways through, of which 2 had their minima relaxed in DFT. The minima and tops given here were then relaxed in r²SCAN+rVV10, with every atom free and the cell fixed, the tops by a climbing elastic band. The atom was also dropped into the widest channel, and straight over the potential's best landing, in r²SCAN+rVV10 itself. The path is the lowest over all those hops, which may be joined through copies by symmetry. Hops that looked far lower than the highest weren't climbed. No path was tried on which the atom stays behind in place of one of the sheet's, so a lower route may exist.", "lab_check": "The barriers are unchecked, as we found no measured one for a metal's passage through a known opening. Against related measurements, mostly on supported sheets or bulk crystals, r²SCAN+rVV10 missed two of our marks. Taking a top under the free atom's energy plus 0.3 eV as passable, it gave 4 of 5 reported outcomes (3 of them inferred with DFT's help), but not the only one that was blocked, Au at bilayer silica. For K on graphene it gave a binding 46% (0.46 eV) stronger, and a height just over 7% lower, than those on graphite, against marks of 25% and 7%. It met our marks on 6 bond lengths in graphene's holes (1.2% off on average; 4 are EXAFS fits of N-doped carbon powders) and on adatoms' sites and magnetism (5 of 6 right, but not Co's site).", "known_errors": "The search can miss a lower path or minimum. A second one, with other random starts and twice the effort, moved 5 of 58 random cases' barriers by over 0.1 eV: one down by 0.4 eV (53%), and four up by 8 to 14%. Another learned potential led DFT to a barrier over 0.1 eV lower in 2 of 27 (by 4 to 5%), and to such a deeper minimum in 1 of 28 (by 7% of its binding). Cells about twice as large moved 10 barriers by 0.05 eV on average (1.5% of their mean, but 45% of the smallest), and their binding energies by up to 7%, though the cases that depend most on the k-mesh weren't among them. In 4 cases VASP, on the same structures, differed by up to 0.02 eV in the barrier (at most 8%) and up to 0.13 eV in the binding energy (29% of that one).", "definitions": "A minimum counts if the guest has pulled none of the sheet's atoms from its place and lies within 3.3 Å of the defect's axis, or else only where no other was found. A landing is the lowest such one that an atom dropped from that side relaxed into, which can lie within the sheet, or at which the proposed paths stopped at over 2.2 Å from the middle on that side, if the way from there has the same top. A barrier is the path's top over that landing, so it leaves out the energy to get away again afterwards. The binding energy is the free atom's and the empty sheet's, less that of the deepest minimum that counts, which needn't lie on the path. A height is over the sheet's middle plane, as that lies about the atom. The solid metal is tetragonal In.", "empty_sheet": {"cell": "Mo26Se51", "unstrained_lattice_constant_A": 3.304, "faces_are_alike": false, "widest_straight_channel_radius_to_the_nuclei_A": 1.8, "cell_moment_muB": {"r²SCAN+rVV10": 0.0, "HSE06+rVV10": 0.0, "rev-vdW-DF2": 0.0, "RPBE": 0.0}, "highest_filled_and_lowest_empty_level_from_the_upper_vacuum_eV": {"r²SCAN+rVV10": [-5.38, -4.5], "HSE06+rVV10": [-5.7, -4.41]}, "about": "This is the lowest form that was found from starts near the plain cut. One whose atoms have hopped to other sites could be lower.", "largest_move_as_the_opening_relaxed_A": 2.61, "rebuilt": "Its lowest form that was found, which is used here, has moved one Se from a height of -1.7 to 0.9 Å."}, "free_atom_moment_muB": {"r²SCAN+rVV10": 1.0, "HSE06+rVV10": 1.0, "rev-vdW-DF2": 1.0, "RPBE": 1.0}, "outcome": "In r²SCAN+rVV10 the opening holds the atom 1.6 eV more tightly than the perfect sheet does, so getting away costs more than passing.", "energies": {"barrier_from_above_eV": {"r²SCAN+rVV10": 0.3, "HSE06+rVV10": 0.3, "rev-vdW-DF2": 0.46, "RPBE": 0.45}, "barrier_from_below_eV": {"r²SCAN+rVV10": 0.23, "HSE06+rVV10": 0.23, "rev-vdW-DF2": 0.41, "RPBE": 0.39}, "binding_energy_eV": {"r²SCAN+rVV10": 2.77, "HSE06+rVV10": 3.03, "rev-vdW-DF2": 2.46, "RPBE": 1.8}, "top_over_the_free_atom_eV": {"r²SCAN+rVV10": -2.32, "HSE06+rVV10": -2.49, "rev-vdW-DF2": -1.99, "RPBE": -1.37}, "top_over_the_deepest_minimum_eV": {"r²SCAN+rVV10": 0.45, "HSE06+rVV10": 0.54, "rev-vdW-DF2": 0.48, "RPBE": 0.43}, "deepest_minimum_over_the_solid_metal_eV": {"r²SCAN+rVV10": -0.12}, "top_over_the_solid_metal_eV": {"r²SCAN+rVV10": 0.33}, "deepest_minimum_over_an_adatom_on_the_perfect_sheet_eV": {"r²SCAN+rVV10": -1.56, "HSE06+rVV10": -1.71, "rev-vdW-DF2": -1.4, "RPBE": -1.32}, "top_over_an_adatom_on_the_perfect_sheet_eV": {"r²SCAN+rVV10": -1.11, "HSE06+rVV10": -1.17, "rev-vdW-DF2": -0.92, "RPBE": -0.89}}, "agreement": {"barrier_from_above": "The 4 functionals span 0.16 eV (53% of r²SCAN+rVV10's value), and agree on the sign.", "binding_energy": "The 4 functionals span 1.23 eV (44% of r²SCAN+rVV10's value), and agree on the sign.", "top_over_the_free_atom": "The 4 functionals span 1.12 eV (48% of r²SCAN+rVV10's value), and agree on the sign."}, "rates": {"about": "log₁₀ of the passages a second of an atom at the upper landing, by Arrhenius's law with an assumed, and not calculated, attempt frequency of 10¹³ per second. It leaves out getting away on the far side, and the atom's leaving by easier ways.", "at_100_C": {"r²SCAN+rVV10": 8.9, "HSE06+rVV10": 8.9, "rev-vdW-DF2": 6.8, "RPBE": 6.9, "spread_in_decades": 2.2}, "at_400_C": {"r²SCAN+rVV10": 10.8, "HSE06+rVV10": 10.8, "rev-vdW-DF2": 9.6, "RPBE": 9.6, "spread_in_decades": 1.2}}, "landing_from_above": {"height_A": 2.65, "nearest_neighbours_A": {"Mo": [3.25, 3.33]}, "guest_hirshfeld_moment_muB": 0.06, "guest_bader_charge_e": 0.49, "largest_move_of_a_sheet_atom_A": 0.42, "cell_moment_muB": {"r²SCAN+rVV10": 1.0, "HSE06+rVV10": 1.0, "rev-vdW-DF2": 1.0, "RPBE": 1.0}, "highest_filled_and_lowest_empty_level_from_the_upper_vacuum_eV": {"r²SCAN+rVV10": [-5.11, -4.55], "HSE06+rVV10": [-5.42, -4.38]}}, "landing_from_below": {"height_A": -2.91, "nearest_neighbours_A": {"Mo": [3.31, 3.31]}, "guest_hirshfeld_moment_muB": 0.07, "guest_bader_charge_e": 0.5, "largest_move_of_a_sheet_atom_A": 0.42, "cell_moment_muB": {"r²SCAN+rVV10": 1.0, "HSE06+rVV10": 1.0, "rev-vdW-DF2": 1.0, "RPBE": 1.0}, "highest_filled_and_lowest_empty_level_from_the_upper_vacuum_eV": {"r²SCAN+rVV10": [-5.14, -4.7], "HSE06+rVV10": [-5.45, -4.53]}}, "deepest_minimum": {"height_A": 0.61, "nearest_neighbours_A": {"Se": [2.59, 2.81], "Mo": [2.77, 3.0]}, "guest_hirshfeld_moment_muB": 0.04, "guest_bader_charge_e": 0.56, "largest_move_of_a_sheet_atom_A": 0.78, "cell_moment_muB": {"r²SCAN+rVV10": 1.0, "HSE06+rVV10": 1.0, "rev-vdW-DF2": 1.0, "RPBE": 1.0}, "highest_filled_and_lowest_empty_level_from_the_upper_vacuum_eV": {"r²SCAN+rVV10": [-5.15, -4.76], "HSE06+rVV10": [-5.42, -4.65]}}, "top_of_the_path": {"height_A": -0.5, "nearest_neighbours_A": {"Se": [2.62, 2.62, 2.63], "Mo": [2.81, 2.96]}, "guest_hirshfeld_moment_muB": 0.03, "guest_bader_charge_e": 0.62, "largest_move_of_a_sheet_atom_A": 0.91, "cell_moment_muB": {"r²SCAN+rVV10": 1.0, "HSE06+rVV10": 1.0, "rev-vdW-DF2": 1.0, "RPBE": 1.0}, "highest_filled_and_lowest_empty_level_from_the_upper_vacuum_eV": {"r²SCAN+rVV10": [-5.41, -4.97], "HSE06+rVV10": [-5.66, -4.85]}, "energy_of_bending_the_sheet_alone_eV": 1.77}, "path": {"about": "From above to below, in r²SCAN+rVV10, without the finer mesh. Energies count from the landing from above, and the images' include the smearing's entropy.", "steps": [{"minimum_eV": 0.0, "height_A": 2.65, "nearest_neighbours_A": {"Mo": [3.25, 3.33]}}, {"hop": "climbed", "top_eV": 0.27, "images_height_A": [2.65, 1.99, 1.54, 0.98, 0.61], "images_eV": [0.0, 0.15, 0.27, 0.02, -0.13], "images_cell_moment_muB": [1.0, 1.0, 1.0, 1.0, 1.0]}, {"minimum_eV": -0.13, "height_A": 0.61, "nearest_neighbours_A": {"Se": [2.59, 2.81], "Mo": [2.77, 3.0]}}, {"hop": "climbed", "top_eV": 0.34, "images_height_A": [0.61, 0.3, -0.06, -0.5, -1.1, -1.55], "images_eV": [-0.13, -0.05, 0.14, 0.34, 0.2, 0.13], "images_cell_moment_muB": [1.0, 1.0, 1.0, 1.0, 1.0, 1.0]}, {"minimum_eV": 0.13, "height_A": -1.55, "nearest_neighbours_A": {"Se": [2.6, 2.6, 2.82], "Mo": [2.87, 2.87]}}, {"hop": "climbed", "top_eV": 0.21, "images_height_A": [-1.55, -1.74, -2.1, -2.45, -2.91], "images_eV": [0.13, 0.11, 0.21, 0.1, 0.07], "images_cell_moment_muB": [1.0, 1.0, 1.0, 1.0, 1.0]}, {"minimum_eV": 0.07, "height_A": -2.91, "nearest_neighbours_A": {"Mo": [3.31, 3.31]}}], "crosses_this_far_from_the_axis_A": 0.5}, "structures": {"about": "Cartesian positions in Å, from r²SCAN+rVV10, of the guest and of 24 of the sheet's atoms about its way.", "cell": [[14.866, 8.583, 0.0], [-14.866, 8.583, 0.0], [0.0, 0.0, 17.0]], "empty": ["Mo 3.38 0.04 -0.09", "Se 4.93 -0.96 1.61", "Se 4.98 -0.91 -1.74", "Se -3.30 1.85 1.64", "Se -3.29 1.95 -1.73", "Se 1.49 -0.78 -1.33", "Mo -1.69 2.83 -0.02", "Se 0.00 1.38 0.90", "Se -1.67 4.69 1.64", "Se -1.63 4.73 -1.67", "Mo 1.69 2.83 -0.02", "Se 3.30 1.85 1.64", "Se 3.29 1.95 -1.73", "Se 1.67 4.68 1.64", "Se 1.63 4.73 -1.67", "Mo -1.67 -2.89 -0.21", "Se 0.00 -3.60 1.54", "Se 0.00 -3.84 -1.81", "Mo 1.67 -2.88 -0.21", "Se 3.24 -3.75 1.56", "Se 3.32 -3.85 -1.78", "Se -3.24 -3.75 1.56", "Mo -3.38 0.04 -0.09", "Se -1.49 -0.77 -1.32"], "landing_from_above": ["In 1.81 -0.98 2.55", "Mo 3.34 -0.08 -0.17", "Se 4.92 -0.99 1.59", "Se 5.02 -0.95 -1.77", "Se -3.31 1.85 1.66", "Se -3.27 1.94 -1.71", "Se 1.64 -0.89 -1.70", "Mo -1.69 2.82 0.01", "Se 0.02 1.38 0.97", "Se -1.67 4.69 1.66", "Se -1.63 4.72 -1.65", "Mo 1.63 2.88 0.01", "Se 3.25 1.78 1.59", "Se 3.22 1.93 -1.71", "Se 1.66 4.71 1.67", "Se 1.61 4.75 -1.68", "Mo -1.73 -2.85 -0.18", "Se 0.03 -3.54 1.50", "Se 0.01 -3.78 -1.78", "Mo 1.77 -2.81 -0.23", "Se 3.29 -3.74 1.57", "Se 3.35 -3.87 -1.79", "Se -3.27 -3.75 1.59", "Mo -3.37 0.04 -0.07", "Se -1.39 -0.72 -1.20"], "landing_from_below": ["In 0.01 1.92 -2.71", "Mo 3.38 -0.01 -0.11", "Se 4.93 -0.98 1.61", "Se 4.98 -0.93 -1.76", "Se -3.28 1.82 1.63", "Se -3.21 1.95 -1.69", "Se 1.48 -0.77 -1.37", "Mo -1.59 2.86 0.03", "Se 0.00 1.52 1.29", "Se -1.66 4.73 1.66", "Se -1.60 4.74 -1.66", "Mo 1.59 2.86 0.03", "Se 3.27 1.82 1.62", "Se 3.21 1.95 -1.69", "Se 1.66 4.73 1.67", "Se 1.60 4.74 -1.66", "Mo -1.64 -2.88 -0.22", "Se 0.00 -3.60 1.53", "Se 0.00 -3.85 -1.83", "Mo 1.65 -2.88 -0.22", "Se 3.24 -3.75 1.54", "Se 3.31 -3.85 -1.78", "Se -3.24 -3.75 1.54", "Mo -3.38 -0.01 -0.10", "Se -1.47 -0.76 -1.35"], "deepest_minimum": ["In 0.28 -0.62 0.63", "Mo 3.31 -0.05 -0.11", "Se 4.89 -0.98 1.60", "Se 4.97 -0.93 -1.74", "Se -3.31 1.82 1.60", "Se -3.25 1.96 -1.69", "Se 1.67 -0.90 -1.80", "Mo -1.66 2.90 0.02", "Se -0.05 1.78 1.56", "Se -1.68 4.75 1.67", "Se -1.62 4.73 -1.69", "Mo 1.64 2.86 0.03", "Se 3.27 1.80 1.62", "Se 3.23 1.93 -1.69", "Se 1.66 4.73 1.67", "Se 1.61 4.71 -1.67", "Mo -1.63 -2.81 -0.11", "Se 0.02 -3.74 1.57", "Se 0.00 -3.82 -1.75", "Mo 1.69 -2.87 -0.15", "Se 3.27 -3.75 1.58", "Se 3.31 -3.83 -1.78", "Se -3.24 -3.72 1.60", "Mo -3.35 -0.03 -0.12", "Se -1.54 -0.76 -1.59"], "top_of_the_path": ["In 0.39 0.35 -0.45", "Mo 3.32 -0.05 -0.22", "Se 4.87 -0.97 1.53", "Se 5.02 -0.93 -1.81", "Se -3.32 1.84 1.66", "Se -3.23 1.96 -1.65", "Se 1.86 -1.07 -2.10", "Mo -1.62 2.85 0.09", "Se -0.07 1.73 1.73", "Se -1.67 4.73 1.72", "Se -1.59 4.70 -1.62", "Mo 1.61 2.84 0.04", "Se 3.28 1.77 1.57", "Se 3.24 1.97 -1.72", "Se 1.66 4.69 1.72", "Se 1.59 4.71 -1.63", "Mo -1.68 -2.87 -0.21", "Se 0.05 -3.55 1.46", "Se -0.01 -3.84 -1.84", "Mo 1.73 -2.82 -0.31", "Se 3.24 -3.69 1.50", "Se 3.36 -3.89 -1.83", "Se -3.23 -3.73 1.57", "Mo -3.38 0.02 -0.07", "Se -1.64 -0.84 -1.60"]}, "run_times": ["relaxation with r²SCAN+rVV10 in our DFT code (3 atoms): 7 s on 8 vCPUs (AMD EPYC).", "starting structures, relaxed by the learned potential PET-MAD-S 1.6 (77 atoms): 65 s on 4 vCPUs (AMD EPYC).", "r²SCAN+rVV10 relaxations in our DFT code, with searches for lower electronic states, 35 runs (77 to 78 atoms): 201 to 1,814 s each on 16 vCPUs (AMD EPYC, AMD EPYC 9755, Intel Xeon).", "a search for resting places and paths, by the learned potential PET-MAD-S 1.6 (78 atoms): 717 s on 8 vCPUs (AMD EPYC).", "r²SCAN+rVV10 climbing elastic band in our DFT code, with a search for lower electronic states at its top, 4 runs (78 atoms): 2,128 to 4,484 s each on 16 vCPUs (AMD EPYC, Intel Xeon).", "single points in our DFT code, with searches for lower electronic states, by r²SCAN+rVV10, rev-vdW-DF2, RPBE, 6 runs (1 to 78 atoms): 237 to 2,829 s each on 16 vCPUs (AMD EPYC, Intel Xeon).", "HSE06+rVV10 single point in our DFT code, started from r²SCAN+rVV10's, with searches for lower electronic states, 5 runs (1 to 78 atoms): 30 to 150 s each on one H100.", "single points in our DFT code, with searches for lower electronic states, by r²SCAN+rVV10 (77 atoms): 936 s on 16 vCPUs (Intel Xeon).", "HSE06+rVV10 single point in our DFT code, started from r²SCAN+rVV10's, with searches for lower electronic states (77 atoms): 182 s on one H200.", "r²SCAN+rVV10 relaxation of the solid metal in our DFT code (1 atoms): 17 s on 8 vCPUs (AMD EPYC)."]}